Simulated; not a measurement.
{"formula": "Sr5GeBi2", "space_group": "Pnma", "property": "electric field gradients and quadrupole couplings", "method": {"name": "r²SCAN+rVV10", "program": "dft", "known_error": "In our tests on 74 crystals, 83 quadrupole couplings of various elements lay typically 10% from the measured ones, and within 25% four times in five, though small ones can be far off."}, "notes": ["The gradients are for atoms at rest. Vzz is the tensor's principal value of largest size. A coupling is the size of eQVzz/h, for the isotope's tabulated quadrupole moment Q (Stone, IAEA, INDC(NDS)-0833, 2021, and for Bi arXiv:2503.19488). A site's number counts its element's sites in the structure's order. The gradients are calculated with harder PAW data than usual, which can change the gradients at elements other than Bi by about a tenth.", "Spin–orbit coupling is left out, which can move the gradients at and beside Bi. In our tests it moved some heavy elements' by next to nothing, and Bi's in Bi₂Se₃ by over half.", "The remaining notes are on the crystal's structure and ground state.", "The ground state's band edges weren't searched for again with spin–orbit coupling, so its gap with that may be too wide. The ground state's two gaps alone don't show whether spin–orbit coupling has inverted the bands.", "Without spin–orbit coupling, the gap in r²SCAN+rVV10 of a compound of Pb, Bi or Po can be far wider than the real one, as it is in PbTe and Bi₂Te₃.", "With spin–orbit coupling a gap in r²SCAN+rVV10 is usually too narrow, unless the bands are inverted, so it needn't be nearer the real one than the gap without."], "caution": "Some of these results are doubtful; see the notes after them.", "structure": {"cell": {"a": 13.692, "b": 9.987, "c": 8.565}, "sites": [["Sr", "4c", 0.0003, 0.25, 0.0542], ["Sr", "4c", 0.1936, 0.25, 0.6524], ["Sr", "4c", 0.2859, 0.25, 0.1758], ["Sr", "8d", 0.0807, 0.5256, 0.3299], ["Ge", "4c", 0.0066, 0.25, 0.4458], ["Bi", "8d", 0.1691, 0.0053, 0.9491]], "relaxed_in": "r²SCAN+rVV10", "starting_structure": "a guess, made by putting other elements into another crystal's structure, and relaxing or resizing it with learned potentials"}, "values": {"sites": {"Sr1": {"Vzz_1e21_V_per_m2": 5.19, "asymmetry": 0.0, "isotope": "87Sr", "quadrupole_coupling_size_MHz": 38.2, "highest_NQR_line_MHz": 6.37}, "Sr2": {"Vzz_1e21_V_per_m2": 0.95, "asymmetry": 0.8, "isotope": "87Sr", "quadrupole_coupling_size_MHz": 6.99, "highest_NQR_line_MHz": 1.1}, "Sr3": {"Vzz_1e21_V_per_m2": 1.58, "asymmetry": 0.5, "isotope": "87Sr", "quadrupole_coupling_size_MHz": 11.7, "highest_NQR_line_MHz": 1.91}, "Sr4": {"Vzz_1e21_V_per_m2": 4.25, "asymmetry": 1.0, "isotope": "87Sr", "quadrupole_coupling_size_MHz": 31.3, "highest_NQR_line_MHz": 4.77}, "Ge": {"Vzz_1e21_V_per_m2": 7.54, "asymmetry": 0.75, "isotope": "73Ge", "quadrupole_coupling_size_MHz": 35.7, "highest_NQR_line_MHz": 5.68}, "Bi": {"Vzz_1e21_V_per_m2": 11.0, "asymmetry": 0.92, "Vzz_axis": "towards a neighbouring Sr", "isotope": "209Bi", "quadrupole_coupling_size_MHz": 112, "highest_NQR_line_MHz": 17.4}}}, "ground_state": {"method": "r²SCAN+rVV10", "program": "dft", "energy_above_hull_meV_per_atom": 0, "magnetic_order": "none"}, "notes_on_the_results": {"notes": ["By Löwdin's projections, Bi's p orbital along the axis of Vzz holds 1.32 electrons, and the two across it 1.34 each on average. These counts move charge from anions to cations, so they compare only between sites with like neighbours, and to about 0.03 electron. In our tests an imbalance of under 0.2 electron followed the gradient poorly.", "Where the asymmetry is near 1, Vzz's sign and axis say little."]}, "run_times": {"this_property": ["r²SCAN+rVV10 single point with electric field gradients (32 atoms, 36 k-points, 800 eV cutoff): 67 s on 16 vCPUs (AMD EPYC).", "r²SCAN+rVV10 single point (32 atoms, 36 k-points): 44 s on 16 vCPUs (AMD EPYC).", "Together these used 30 vCPU-minutes."]}}